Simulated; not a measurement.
{"formula": "Cs2AgNbS4", "space_group": "Fddd", "property": "Bader charges", "method": {"name": "r²SCAN+rVV10, with Bader's analysis of the density", "program": "our DFT code", "known_error": "In our tests on over 100 crystals, our DFT code's and VASP's mean charges of an element differed by 0.01 e in the median, and by about 0.3 e at most, in perchlorates, where our DFT code's match a calculation with all the electrons."}, "notes": ["A Bader charge is not an oxidation state: in a salt it's usually smaller, and in an alloy it also counts how the atoms share the space.", "Our own script averages the atoms' charges, and gives any maximum of the density on a bond between two like atoms of a non-metal or metalloid to those atoms.", "The remaining notes are on the crystal's structure and ground state.", "r²SCAN+rVV10 puts Cu's and Ag's filled d levels too high, so such a compound's gap is typically 0.6 to 1.1 eV too narrow, and can close."], "values": {"mean_charges_e": {"Cs": 0.83, "Ag": 0.33, "Nb": 1.87, "S": -0.96}, "mean_basin_volumes_Å3": {"Cs": 38.6, "Ag": 22.0, "Nb": 13.9, "S": 34.9}}, "structure": {"origin_choice": 2, "cell": {"a": 5.934, "b": 14.034, "c": 24.375}, "sites": [["Cs", "16g", 0.125, 0.125, 0.4453], ["Ag", "8a", 0.125, 0.125, 0.125], ["Nb", "8b", 0.125, 0.125, 0.625], ["S", "32h", 0.0924, 0.2786, 0.9297]], "relaxed_in": "r²SCAN+rVV10", "starting_structure": "a measured one from the Crystallography Open Database"}, "ground_state": {"method": "r²SCAN+rVV10", "program": "our DFT code", "energy_above_hull_meV_per_atom": 0, "magnetic_order": "none"}, "run_times": {"this_property": ["Our DFT code, r²SCAN+rVV10 single point with Bader charges (16 atoms, 80 k-points): 18 s on 16 vCPUs (AMD EPYC)."]}}